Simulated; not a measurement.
{"formula": "MgCoP2O7", "space_group": "C2", "property": "band gap", "method": {"name": "HSE06, without phonons or spin–orbit coupling", "program": "dft", "known_error": "In our tests on 44 magnetic insulators of 3d metals, HSE06 missed the measured gap, mostly an edge of absorption, by 0.7 eV on average, and was usually too wide."}, "notes": ["Whether the gap is direct is judged in the zone of the magnetic cell, which is twice as large as the crystal's primitive cell and folds its bands.", "Excitations within a partly filled d shell can absorb light far below this gap.", "The remaining notes are on the crystal's structure and ground state.", "r²SCAN+U can choose the wrong magnetic order, or give one to a crystal that really has none."], "structure": {"cell": {"a": 6.492, "b": 8.298, "c": 4.509, "beta": 103.4}, "sites": [["Mg", "2a", 0, 0, 0], ["Co", "2a", 0, 0.6224, 0], ["P", "4c", 0.2183, 0.3165, 0.4072], ["O", "2b", 0, 0.3363, 0.5], ["O", "4c", 0.1212, 0.8126, 0.2872], ["O", "4c", 0.2154, 0.1629, 0.2242], ["O", "4c", 0.2364, 0.4671, 0.2195]], "relaxed_in": "r²SCAN+U (U = 2.3 eV on Co)", "starting_structure": "a calculated one from the Materials Project"}, "values": {"band_gap_eV": 5.02, "gap_type": "indirect, but nearly direct", "least_direct_gap_eV": 5.05, "sizes_of_the_largest_moments_within_atomic_spheres_μB": {"Co": 2.65}}, "ground_state": {"method": "r²SCAN+U", "program": "dft", "energy_above_hull_meV_per_atom": 5, "band_gap_eV": 3.88, "magnetic_order": "antiferromagnetic"}, "run_times": {"this_property": ["HSE06 single point with band energies (22 atoms, 30 k-points, bands at 5 k-points, spin-polarised): 53 s on 16 vCPUs (AMD EPYC)."]}}